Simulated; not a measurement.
{"formula": "GaGeAsS", "space_group": "P3m1", "property": "Bader charges", "method": {"name": "r²SCAN+rVV10, with Bader's analysis of the density", "program": "our DFT code", "known_error": "In our tests on over 100 crystals, our DFT code's and VASP's mean charges of an element differed by 0.01 e in the median, and by about 0.3 e at most, in perchlorates, where our DFT code's match a calculation with all the electrons."}, "notes": ["A Bader charge is not an oxidation state: in a salt it's usually smaller, and in an alloy it also counts how the atoms share the space.", "Our own script averages the atoms' charges, and gives any maximum of the density on a bond between two like atoms of a non-metal or metalloid to those atoms.", "The remaining notes are on the crystal's structure and ground state.", "The gap in r²SCAN+rVV10 is typically 20 to 30% too narrow, by our tests."], "values": {"mean_charges_e": {"Ga": 0.99, "Ge": 0.23, "As": -0.32, "S": -0.89}, "mean_basin_volumes_Å3": {"Ga": 15.2, "Ge": 20.2, "As": 28.3, "S": 28.6}}, "structure": {"cell": {"a": 3.701, "c": 7.781}, "sites": [["Ga", "1a", 0, 0, 0], ["Ge", "1a", 0, 0, 0.3117], ["As", "1b", "1/3", "2/3", 0.4587], ["S", "1c", "2/3", "1/3", 0.8719]], "relaxed_in": "r²SCAN+rVV10", "starting_structure": "a calculated one from the Alexandria database"}, "ground_state": {"method": "r²SCAN+rVV10", "program": "our DFT code", "energy_above_hull_meV_per_atom": 42, "magnetic_order": "none"}, "run_times": {"this_property": ["Our DFT code, r²SCAN+rVV10 single point with Bader charges (4 atoms, 500 k-points): 15 s on 4 vCPUs (AMD EPYC)."]}}